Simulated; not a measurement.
{"formula": "MoO3", "space_group": "Cmcm", "property": "Seebeck coefficient against doping and temperature", "of": {"carriers": "holes"}, "method": {"name": "Boltzmann equation at a constant relaxation time, on r²SCAN's bands with spin–orbit coupling", "program": "The DFT code and BoltzTraP2 26.3.1", "known_error": "In our only tests with gaps over 1 eV in r²SCAN, on three oxides and TiCoSb, whose gaps reach 2.2 eV, it fell short of all 14 measured coefficients, typically by a third."}, "notes": ["BoltzTraP2 interpolated the bands from 585 k-points that symmetry leaves distinct, and misses further points near the edges by about 1 meV.", "Each mass is that of one parabolic band with as many holes and the same conductivity or Seebeck coefficient.", "The values without an axis are for grains of all orientations side by side.", "While one sign of carrier conducts, the coefficient depends on how the relaxation time changes with energy, and not on its length. The second set of values has scattering in proportion to the density of states, which in doped crystals missed measurements by more, nearly always falling short, and sometimes had the wrong sign.", "Doping only moves the Fermi level in the static crystal's bands, which is crude at 10²¹ per cm³. Phonon drag and polarons are left out, and whether the crystal can be so doped or so heated isn't calculated.", "The remaining notes are on the crystal's structure and ground state.", "A crystal with this formula and space group has been made, but this one began from another, predicted structure, and needn't have the same arrangement of atoms.", "The gap in r²SCAN is typically 20 to 30% too narrow, by our tests."], "caution": "Some of these results are doubtful; see the notes after them.", "structure": {"cell": {"a": 5.577, "b": 5.627, "c": 7.285}, "sites": [["Mo", "4c", 0, 0.0843, 0.25], ["O", "4a", 0, 0, 0], ["O", "8g", 0.2414, 0.2761, 0.25]], "relaxed_in": "r²SCAN", "starting_structure": "a guess, made by putting other elements into another crystal's structure, and relaxing or resizing it with learned potentials"}, "values": {"net_doping_per_cm3": [1e+18, 1e+19, 1e+20, 1e+21], "seebeck_coefficient_microvolt_per_K": {"300 K": [726, 528, 330, 136], "600 K": [788, 590, 391, 194], "900 K": [823, 625, 426, 228]}, "seebeck_coefficient_with_scattering_by_density_of_states_microvolt_per_K": {"300 K": [684, 487, 297, 129], "600 K": [774, 576, 379, 186], "900 K": [810, 612, 414, 216]}, "seebeck_coefficient_by_axis_microvolt_per_K": {"a": {"300 K": [725, 527, 329, 134], "600 K": [786, 588, 389, 192], "900 K": [823, 624, 426, 228]}, "b": {"300 K": [728, 530, 331, 136], "600 K": [789, 590, 392, 194], "900 K": [825, 626, 428, 230]}, "c": {"300 K": [724, 526, 329, 137], "600 K": [789, 591, 392, 196], "900 K": [821, 623, 425, 226]}}, "conductivity_over_relaxation_time_1e18_per_ohm_m_s": {"300 K": [0.016, 0.16, 1.6, 17], "600 K": [0.016, 0.16, 1.6, 16], "900 K": [0.016, 0.16, 1.6, 16]}, "conductivity_over_relaxation_time_by_axis_1e18_per_ohm_m_s": {"a": {"300 K": [0.017, 0.17, 1.7, 17], "600 K": [0.017, 0.17, 1.7, 17], "900 K": [0.016, 0.16, 1.6, 16]}, "b": {"300 K": [0.018, 0.18, 1.8, 18], "600 K": [0.018, 0.18, 1.8, 18], "900 K": [0.018, 0.18, 1.8, 18]}, "c": {"300 K": [0.015, 0.15, 1.5, 15], "600 K": [0.015, 0.15, 1.5, 15], "900 K": [0.015, 0.15, 1.4, 14]}}, "undoped_seebeck_coefficient_microvolt_per_K": {"900 K": -524}, "undoped_seebeck_coefficient_with_scattering_by_density_of_states_microvolt_per_K": {"900 K": -924}, "undoped_seebeck_coefficient_by_axis_microvolt_per_K": {"a": {"900 K": -118}, "b": {"900 K": -86}, "c": {"900 K": -836}}, "undoped_conductivity_over_relaxation_time_1e18_per_ohm_m_s": {"900 K": 0.00026}, "undoped_conductivity_over_relaxation_time_by_axis_1e18_per_ohm_m_s": {"a": {"900 K": 0.00016}, "b": {"900 K": 0.00017}, "c": {"900 K": 0.00044}}, "undoped_carriers_of_each_sign_per_cm3": {"900 K": 4300000000000000.0}, "fermi_level_below_the_valence_band_top_eV": {"300 K": [-0.15, -0.09, -0.02, 0.06], "600 K": [-0.35, -0.23, -0.11, 0.03], "900 K": [-0.57, -0.39, -0.21, -0.01]}, "conductivity_mass_in_electron_masses": {"300 K": [1.7, 1.7, 1.7, 1.7], "600 K": [1.7, 1.7, 1.7, 1.7], "900 K": [1.7, 1.7, 1.7, 1.8]}, "seebeck_mass_in_electron_masses": {"300 K": [6.1, 6.1, 6.0, 5.3], "600 K": [4.9, 4.9, 4.9, 4.6], "900 K": [4.3, 4.3, 4.3, 4.1]}, "highest_power_factor_over_relaxation_time_1e10_W_per_m_K2_s": {"300 K": 32, "600 K": 62, "900 K": 84}, "doping_at_that_power_factor_per_cm3": {"300 K": 7e+20, "600 K": 1e+21, "900 K": 1e+21}, "seebeck_coefficient_at_that_power_factor_microvolt_per_K": {"300 K": 164, "600 K": 194, "900 K": 228}, "gap_of_these_bands_eV": 1.85}, "ground_state": {"method": "r²SCAN", "program": "dft", "energy_above_hull_meV_per_atom": 5, "magnetic_order": "none"}, "notes_on_the_results": {"notes": ["The bands have a gap of 1.85 eV, against a gap of 1.87 eV without spin–orbit coupling.", "Within 0.3 eV of their top, the valence bands have maxima at the zone-boundary point k = (0, 1, 0) (one valley) and at the zone-boundary point k = (0, 1, 0) (one valley, 0.04 eV lower). Here k is in the reciprocal axes of the conventional cell. Valleys with a barrier of under 15 meV between them count as one.", "The undoped values hang on the gap, and the coefficient above all on the assumption that electrons and holes have the same relaxation time. At 900 K they hold only for a perfect crystal, since a real one's defects can outnumber so few carriers. At 900 K the coefficient can be tens of μV/K off, since the sums count no state over 18 kT from the Fermi level. At 300 and 600 K the gap is too wide for the sums to give them.", "The highest power factor is sought among the dopings of 10¹⁷ to 10²¹ per cm³ that give the coefficient the carriers' own sign, and leave the Fermi level within 0.5 eV of the gap. At 600 and 900 K it is still rising at one of those limits.", "The remaining notes are on the crystal's structure and ground state.", "The crystal lies 5 meV per atom above another structure of this formula, one built by analogy with a form of WO₃, in space group P-1."]}, "run_times": {"this_property": ["r²SCAN+SOC single point with band energies, 3 runs (8 atoms, 72 k-points): from 5 s (bands at 80 k-points) to 35 s (bands at 293 k-points) on 16 vCPUs, summing to 50 s.", "BoltzTraP2, band interpolation and Boltzmann transport (8 atoms, 9 bands, 585 irreducible k-points): 10 s on 4 vCPUs (AMD EPYC).", "BoltzTraP2, band interpolation and search for valleys (8 atoms, 9 bands, 585 irreducible k-points): 6 s on 4 vCPUs (AMD EPYC).", "Together these used 14 vCPU-minutes."]}}